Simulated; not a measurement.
{"material": "amorphous MgO on InAs", "family": "amorphous insulators on silicon, germanium and other cubic channels", "design": {"channel": "InAs", "host": "Mg", "guest": null, "share": 0.5, "nitrogen": 0}, "what": "one periodic stack of amorphous MgO and InAs(001), with two interfaces", "formula": "In48Mg98As40O110", "method": "A stack is periodic, with two abrupt interfaces on InAs(001), and has no native oxide, interlayer, hydrogen or fixed charge. Both of the channel's faces end in In. The insulator has just enough extra anions to take the electrons of the faces' cut bonds. The insulator was melted and quenched between the faces by the learned potential PET-MAD, with every mass set to 25 u, under restraints that keep the channel whole, its back bonds free of anions, the anions apart and the film unpolarised. Then r²SCAN relaxed it for up to about eight steps at one k-point, with the channel's inner planes held, and lined up the two sides by the potentials at their atoms. The insulator's edges are medians over 6 cells of the glass alone, which PET-MAD quenched and r²SCAN relaxed. They are from PBE0 with 1/ε∞ of exact exchange, in one snapshot of PET-MAD's zero-point and 300 K vibrations. The channel's edges are HSE06's at r²SCAN's lattice, with the valence edge raised as spin–orbit coupling raises r²SCAN's. The code is our DFT code, but for the channel's lattice and spin–orbit shift and the glass's ε∞, which are VASP's.", "check_against_measurements": {"summary": "This method failed its check, against internal photoemission from one group on 12 channels and photoemission from seven groups on silicon. Between channels, a change in the insulator's conduction edge over the channel's valence edge was 0.68 eV off (root mean square), where 0.5 was allowed and predicting no change gives 0.70. A change of insulator was 0.69 eV off for electrons, against 0.64, and 0.87 for holes, against 0.92. Without silica, both were about twice as far off as predicting no change. Against internal photoemission, the conduction edges of insulators other than silica lay 0.5 eV too low on silicon, on average, and 0.5 eV too high on germanium. Barriers for holes were 0.7 eV too high on average, and Al₂O₃'s and HfO₂'s on silicon 0.9 to 2.3 eV too high. Nine of the alloy channels weren't compared, SiGe among them. The channel's gap, which the barrier for electrons subtracts, is unchecked, as are the density, the permittivity and the bonds.", "properties": {}}, "caveats": ["The potential feels no long-range field, and it sets where the ions near the interface end up, and so the interface's dipole. Melting eight pairs again in r²SCAN moved their mean barriers by up to 0.7 eV, and the standard errors leave that out.", "A stack has a gap if r²SCAN gives it over 0.3 eV at its one k-point. The others are averaged in, and the mean is unsound if they are the majority.", "By our own rule, a cell is partly crystallised if its cations' strongest Bragg peak is over half a perfect crystal's. Glassy ones have 0.15 to 0.4 of it, and some lie between.", "The hybrid's gaps of these glasses can miss those of real films by about 2 eV either way. Silica's is 9.9 eV against a measured 8.9 (Afanas'ev and Stesmans, 2000)."], "this_stack": {"electron_barrier_ev": 3.531, "hole_barrier_ev": 1.893, "r2scan_gap_at_one_k_point_ev": 1.085}, "mean_of_all_stacks": {"electron_barrier_ev": 2.989, "hole_barrier_ev": 2.435, "percent_with_a_gap": 100.0}, "partly_crystallised": false, "strongest_bragg_peak_of_the_cations": 0.141, "mean_atom_of_the_channel_faces": {"bonds_to_insulator_anions": 2.125, "bonds_to_insulator_cations": 0.625, "bonds_along_the_face": 0.0, "share_with_under_four_bonds": 0.062}, "largest_force_left_ev_angstrom": 0.046, "quench_ps": 14.1, "structure_from_learned_potential": {"lattice_angstrom": [[12.219, 0.0, 0.0], [0.0, 12.219, 0.0], [0.0, 0.0, 34.37]], "sites_fractional": [["In", 0.0353, 0.0203, 0.4522], ["In", 0.2804, 0.2594, 0.4414], ["In", 0.9998, 0.4897, 0.4348], ["In", 0.2796, 0.7836, 0.4377], ["In", 0.4915, 0.9971, 0.4481], ["In", 0.7762, 0.2735, 0.428], ["In", 0.4983, 0.4953, 0.449], ["In", 0.7398, 0.7159, 0.4562], ["As", 0.1381, 0.3684, 0.3976], ["As", 0.3893, 0.1237, 0.3974], ["As", 0.1279, 0.8878, 0.4], ["As", 0.3776, 0.6222, 0.401], ["As", 0.6218, 0.3895, 0.3959], ["As", 0.8914, 0.1163, 0.399], ["As", 0.6355, 0.8709, 0.4097], ["As", 0.8766, 0.6373, 0.4016], ["In", 0.0037, 0.2493, 0.3539], ["In", 0.256, 0.007, 0.3539], ["In", 0.0027, 0.7567, 0.3553], ["In", 0.2538, 0.5035, 0.3543], ["In", 0.5055, 0.2549, 0.3535], ["In", 0.7506, 0.996, 0.3576], ["In", 0.5072, 0.7546, 0.358], ["In", 0.7557, 0.51, 0.3545], ["As", 0.125, 0.125, 0.3111], ["As", 0.375, 0.375, 0.3111], ["As", 0.125, 0.625, 0.3111], ["As", 0.375, 0.875, 0.3111], ["As", 0.625, 0.125, 0.3111], ["As", 0.875, 0.375, 0.3111], ["As", 0.625, 0.625, 0.3111], ["As", 0.875, 0.875, 0.3111], ["In", 0.0, 0.0, 0.2666], ["In", 0.25, 0.25, 0.2666], ["In", 0.0, 0.5, 0.2666], ["In", 0.25, 0.75, 0.2666], ["In", 0.5, 0.0, 0.2666], ["In", 0.75, 0.25, 0.2666], ["In", 0.5, 0.5, 0.2666], ["In", 0.75, 0.75, 0.2666], ["As", 0.125, 0.375, 0.2222], ["As", 0.375, 0.125, 0.2222], ["As", 0.125, 0.875, 0.2222], ["As", 0.375, 0.625, 0.2222], ["As", 0.625, 0.375, 0.2222], ["As", 0.875, 0.125, 0.2222], ["As", 0.625, 0.875, 0.2222], ["As", 0.875, 0.625, 0.2222], ["In", 0.0, 0.25, 0.1778], ["In", 0.25, 0.0, 0.1778], ["In", 0.0, 0.75, 0.1778], ["In", 0.25, 0.5, 0.1778], ["In", 0.5, 0.25, 0.1778], ["In", 0.75, 0.0, 0.1778], ["In", 0.5, 0.75, 0.1778], ["In", 0.75, 0.5, 0.1778], ["As", 0.125, 0.125, 0.1333], ["As", 0.375, 0.375, 0.1333], ["As", 0.125, 0.625, 0.1333], ["As", 0.375, 0.875, 0.1333], ["As", 0.625, 0.125, 0.1333], ["As", 0.875, 0.375, 0.1333], ["As", 0.625, 0.625, 0.1333], ["As", 0.875, 0.875, 0.1333], ["In", 0.9925, 0.001, 0.0858], ["In", 0.2476, 0.2526, 0.0909], ["In", 0.996, 0.5069, 0.0909], ["In", 0.2387, 0.7629, 0.0883], ["In", 0.4951, 0.0049, 0.0888], ["In", 0.7414, 0.2579, 0.0909], ["In", 0.4972, 0.5052, 0.0911], ["In", 0.746, 0.7608, 0.0865], ["As", 0.127, 0.3838, 0.0484], ["As", 0.3689, 0.1349, 0.0429], ["As", 0.1211, 0.8786, 0.0346], ["As", 0.3711, 0.6309, 0.0482], ["As", 0.6279, 0.393, 0.0453], ["As", 0.8529, 0.1305, 0.0465], ["As", 0.6236, 0.8984, 0.0397], ["As", 0.8897, 0.6396, 0.0441], ["In", 0.98, 0.271, 0.0121], ["In", 0.2105, 0.0546, 0.998], ["In", 0.0369, 0.7066, 0.9901], ["In", 0.2597, 0.4976, 0.0043], ["In", 0.4961, 0.2737, 0.0039], ["In", 0.7243, 0.0484, 0.9885], ["In", 0.4729, 0.7803, 0.0092], ["In", 0.7807, 0.4961, 0.0048], ["O", 0.1022, 0.4412, 0.8301], ["Mg", 0.3923, 0.6598, 0.7805], ["Mg", 0.8848, 0.1418, 0.7798], ["O", 0.4061, 0.986, 0.7028], ["Mg", 0.3806, 0.3823, 0.6639], ["O", 0.5458, 0.3612, 0.5442], ["O", 0.4248, 0.2885, 0.9071], ["O", 0.9533, 0.4304, 0.6075], ["O", 0.8707, 0.3965, 0.4559], ["Mg", 0.9074, 0.7244, 0.6659], ["Mg", 0.3698, 0.8193, 0.5223], ["O", 0.5356, 0.1135, 0.5859], ["O", 0.8728, 0.3038, 0.6698], ["Mg", 0.1616, 0.9486, 0.5355], ["O", 0.8049, 0.485, 0.5383], ["Mg", 0.3477, 0.4136, 0.7765], ["O", 0.0256, 0.6221, 0.6745], ["O", 0.1264, 0.1056, 0.5519], ["Mg", 0.5369, 0.0433, 0.8553], ["Mg", 0.6941, 0.8567, 0.5444], ["O", 0.4649, 0.5099, 0.7543], ["O", 0.4786, 0.0987, 0.4977], ["Mg", 0.7214, 0.6609, 0.6191], ["O", 0.1908, 0.4134, 0.7582], ["Mg", 0.2952, 0.1646, 0.8189], ["O", 0.0737, 0.8761, 0.8217], ["Mg", 0.2047, 0.6832, 0.5625], ["Mg", 0.7968, 0.6225, 0.8221], ["Mg", 0.2899, 0.8752, 0.6033], ["O", 0.7438, 0.015, 0.5376], ["O", 0.1634, 0.1732, 0.7828], ["O", 0.7953, 0.2445, 0.5612], ["O", 0.9673, 0.7533, 0.9375], ["O", 0.6468, 0.5753, 0.4765], ["O", 0.8483, 0.9301, 0.9822], ["Mg", 0.3059, 0.7337, 0.9181], ["Mg", 0.4901, 0.9964, 0.5466], ["O", 0.9319, 0.1068, 0.8349], ["O", 0.4275, 0.5664, 0.4993], ["O", 0.151, 0.6366, 0.7441], ["O", 0.9007, 0.4986, 0.7325], ["O", 0.5365, 0.8272, 0.5337], ["O", 0.5217, 0.6569, 0.8163], ["Mg", 0.553, 0.6523, 0.5204], ["Mg", 0.8617, 0.6339, 0.5475], ["O", 0.94, 0.2951, 0.7689], ["Mg", 0.5889, 0.528, 0.7906], ["Mg", 0.7466, 0.4375, 0.4887], ["O", 0.4092, 0.3478, 0.4713], ["O", 0.2585, 0.1126, 0.9423], ["O", 0.4562, 0.1447, 0.8216], ["O", 0.6941, 0.8325, 0.6022], ["Mg", 0.2521, 0.4415, 0.8524], ["O", 0.1811, 0.1468, 0.4752], ["O", 0.5888, 0.8931, 0.6755], ["Mg", 0.1345, 0.0644, 0.7408], ["Mg", 0.1057, 0.1679, 0.9261], ["Mg", 0.2938, 0.275, 0.9386], ["Mg", 0.5586, 0.1284, 0.78], ["Mg", 0.0748, 0.0468, 0.8208], ["Mg", 0.7025, 0.1314, 0.5828], ["O", 0.4549, 0.9175, 0.6109], ["Mg", 0.4529, 0.2761, 0.5887], ["Mg", 0.268, 0.5788, 0.4909], ["O", 0.5634, 0.1624, 0.7237], ["O", 0.6026, 0.9003, 0.8472], ["O", 0.4513, 0.0056, 0.903], ["Mg", 0.4273, 0.446, 0.9235], ["O", 0.3757, 0.3103, 0.7231], ["Mg", 0.228, 0.8716, 0.8385], ["Mg", 0.6512, 0.6389, 0.9224], ["Mg", 0.7916, 0.7469, 0.759], ["O", 0.6931, 0.2675, 0.482], ["Mg", 0.8238, 0.4137, 0.7745], ["Mg", 0.7051, 0.2737, 0.8401], ["O", 0.9771, 0.5016, 0.906], ["Mg", 0.9064, 0.9738, 0.5294], ["Mg", 0.3992, 0.0694, 0.619], ["O", 0.208, 0.8496, 0.8983], ["O", 0.5327, 0.9655, 0.7722], ["O", 0.3954, 0.7373, 0.7269], ["O", 0.2784, 0.8075, 0.6596], ["Mg", 0.4056, 0.1587, 0.7014], ["O", 0.0265, 0.654, 0.5427], ["Mg", 0.165, 0.5465, 0.7907], ["O", 0.7525, 0.3479, 0.8952], ["Mg", 0.4733, 0.289, 0.8497], ["O", 0.664, 0.8016, 0.9252], ["Mg", 0.7157, 0.2208, 0.7326], ["O", 0.2947, 0.5252, 0.901], ["Mg", 0.0476, 0.8709, 0.9041], ["O", 0.815, 0.1062, 0.9349], ["O", 0.1021, 0.3527, 0.6911], ["O", 0.3924, 0.8724, 0.4667], ["O", 0.7673, 0.5578, 0.9497], ["Mg", 0.4993, 0.1501, 0.9198], ["Mg", 0.2134, 0.2799, 0.7266], ["O", 0.0487, 0.3358, 0.5336], ["O", 0.2999, 0.5337, 0.6768], ["Mg", 0.9947, 0.6271, 0.7298], ["O", 0.1545, 0.5919, 0.9688], ["Mg", 0.6084, 0.962, 0.6264], ["O", 0.5968, 0.6215, 0.5735], ["O", 0.4735, 0.6763, 0.6453], ["O", 0.724, 0.6035, 0.7693], ["O", 0.3331, 0.2557, 0.5468], ["Mg", 0.8165, 0.4109, 0.6362], ["Mg", 0.1661, 0.5011, 0.7051], ["O", 0.6928, 0.385, 0.7381], ["Mg", 0.2559, 0.9667, 0.6821], ["Mg", 0.479, 0.8049, 0.8324], ["O", 0.2345, 0.7366, 0.4986], ["O", 0.1505, 0.8375, 0.5759], ["Mg", 0.5049, 0.7586, 0.5927], ["O", 0.6145, 0.1721, 0.8782], ["Mg", 0.306, 0.6563, 0.6366], ["Mg", 0.0292, 0.3129, 0.6404], ["O", 0.151, 0.322, 0.924], ["Mg", 0.1787, 0.261, 0.5639], ["O", 0.9948, 0.0098, 0.7598], ["Mg", 0.0844, 0.4931, 0.527], ["Mg", 0.0622, 0.8591, 0.7637], ["Mg", 0.0714, 0.7308, 0.4948], ["Mg", 0.3866, 0.8944, 0.7541], ["Mg", 0.2495, 0.457, 0.5982], ["O", 0.4069, 0.8003, 0.9575], ["O", 0.0616, 0.1418, 0.9828], ["O", 0.9492, 0.9379, 0.5827], ["O", 0.1761, 0.5946, 0.608], ["Mg", 0.6686, 0.9025, 0.7931], ["O", 0.0375, 0.8979, 0.4988], ["Mg", 0.1291, 0.4822, 0.9235], ["O", 0.7817, 0.7939, 0.8133], ["O", 0.0287, 0.0287, 0.9143], ["O", 0.9303, 0.1035, 0.4943], ["O", 0.5983, 0.173, 0.9662], ["Mg", 0.8733, 0.9568, 0.7234], ["Mg", 0.444, 0.8239, 0.6735], ["Mg", 0.3913, 0.4176, 0.5314], ["Mg", 0.8665, 0.1436, 0.6631], ["Mg", 0.9014, 0.3609, 0.5588], ["Mg", 0.9322, 0.8092, 0.8327], ["O", 0.8744, 0.367, 0.9809], ["O", 0.4252, 0.7518, 0.882], ["O", 0.7437, 0.6375, 0.876], ["O", 0.5881, 0.3946, 0.8301], ["Mg", 0.902, 0.6424, 0.8998], ["O", 0.343, 0.8202, 0.8029], ["O", 0.9416, 0.7704, 0.744], ["Mg", 0.9449, 0.043, 0.9628], ["O", 0.9501, 0.6528, 0.8431], ["O", 0.731, 0.885, 0.7401], ["Mg", 0.0745, 0.037, 0.603], ["Mg", 0.2051, 0.1813, 0.6473], ["Mg", 0.9649, 0.4904, 0.849], ["O", 0.8273, 0.1125, 0.7186], ["Mg", 0.7199, 0.8056, 0.8676], ["Mg", 0.7455, 0.5368, 0.7168], ["Mg", 0.4405, 0.5866, 0.7012], ["Mg", 0.4345, 0.6012, 0.8613], ["O", 0.2268, 0.1324, 0.7016], ["Mg", 0.6761, 0.4744, 0.8707], ["O", 0.8915, 0.6851, 0.6054], ["Mg", 0.9563, 0.3541, 0.7156], ["Mg", 0.7852, 0.1628, 0.5124], ["O", 0.2411, 0.4949, 0.5389], ["Mg", 0.0229, 0.57, 0.6217], ["O", 0.026, 0.1464, 0.64], ["Mg", 0.3105, 0.1185, 0.5174], ["O", 0.3711, 0.3842, 0.976], ["O", 0.3287, 0.3248, 0.8257], ["O", 0.6943, 0.4928, 0.6207], ["Mg", 0.0875, 0.3186, 0.7925], ["O", 0.238, 0.0263, 0.6265], ["O", 0.7143, 0.1806, 0.7914], ["O", 0.3859, 0.2136, 0.6443], ["O", 0.4068, 0.4304, 0.6054], ["Mg", 0.5299, 0.5274, 0.6271], ["O", 0.8664, 0.8787, 0.6706], ["Mg", 0.0532, 0.1919, 0.5099], ["O", 0.8162, 0.4587, 0.8282], ["O", 0.2287, 0.0394, 0.8482], ["O", 0.3242, 0.9704, 0.5407], ["O", 0.7903, 0.7538, 0.5134], ["Mg", 0.7183, 0.8216, 0.6875], ["O", 0.1797, 0.3184, 0.6149], ["O", 0.3099, 0.5561, 0.8155], ["O", 0.5422, 0.5347, 0.9019], ["O", 0.5191, 0.4581, 0.6777], ["Mg", 0.8879, 0.0436, 0.8834], ["Mg", 0.8544, 0.4249, 0.9284], ["Mg", 0.8194, 0.8371, 0.9393], ["Mg", 0.2879, 0.0001, 0.9007], ["Mg", 0.5736, 0.9941, 0.7176], ["Mg", 0.5331, 0.3765, 0.7247], ["O", 0.3509, 0.7363, 0.5747], ["Mg", 0.5094, 0.8555, 0.915], ["O", 0.7568, 0.6673, 0.6794], ["Mg", 0.2333, 0.7482, 0.713], ["O", 0.7467, 0.0618, 0.6303], ["Mg", 0.8268, 0.9272, 0.6187], ["O", 0.8719, 0.8763, 0.8838], ["Mg", 0.71, 0.2179, 0.9216], ["O", 0.1016, 0.5683, 0.4749], ["Mg", 0.6593, 0.4646, 0.5659], ["Mg", 0.5351, 0.2551, 0.5001], ["O", 0.1932, 0.9037, 0.7323], ["Mg", 0.0032, 0.7869, 0.581]]}, "structure_after_r2scan": {"lattice_angstrom": [[12.219, 0.0, 0.0], [0.0, 12.219, 0.0], [0.0, 0.0, 34.37]], "sites_fractional": [["In", 0.0347, 0.0119, 0.4538], ["In", 0.2771, 0.2447, 0.4425], ["In", 0.9951, 0.4767, 0.4353], ["In", 0.275, 0.7702, 0.4385], ["In", 0.4874, 0.9856, 0.4522], ["In", 0.7703, 0.2606, 0.4302], ["In", 0.4925, 0.4795, 0.4506], ["In", 0.7359, 0.7019, 0.4582], ["As", 0.1373, 0.3593, 0.3981], ["As", 0.3892, 0.112, 0.3983], ["As", 0.1267, 0.8808, 0.4006], ["As", 0.3788, 0.6137, 0.4012], ["As", 0.6205, 0.3806, 0.3966], ["As", 0.8899, 0.1087, 0.4], ["As", 0.6336, 0.8638, 0.4112], ["As", 0.8748, 0.6292, 0.4023], ["In", 0.9991, 0.2444, 0.3549], ["In", 0.2522, 0.0021, 0.3549], ["In", 0.9996, 0.7526, 0.3565], ["In", 0.2501, 0.4994, 0.3554], ["In", 0.5003, 0.2492, 0.3548], ["In", 0.7471, 0.9918, 0.3588], ["In", 0.5048, 0.7515, 0.3594], ["In", 0.7515, 0.5048, 0.3557], ["As", 0.125, 0.125, 0.3111], ["As", 0.375, 0.375, 0.3111], ["As", 0.125, 0.625, 0.3111], ["As", 0.375, 0.875, 0.3111], ["As", 0.625, 0.125, 0.3111], ["As", 0.875, 0.375, 0.3111], ["As", 0.625, 0.625, 0.3111], ["As", 0.875, 0.875, 0.3111], ["In", 0.0, 0.0, 0.2666], ["In", 0.25, 0.25, 0.2666], ["In", 0.0, 0.5, 0.2666], ["In", 0.25, 0.75, 0.2666], ["In", 0.5, 0.0, 0.2666], ["In", 0.75, 0.25, 0.2666], ["In", 0.5, 0.5, 0.2666], ["In", 0.75, 0.75, 0.2666], ["As", 0.125, 0.375, 0.2222], ["As", 0.375, 0.125, 0.2222], ["As", 0.125, 0.875, 0.2222], ["As", 0.375, 0.625, 0.2222], ["As", 0.625, 0.375, 0.2222], ["As", 0.875, 0.125, 0.2222], ["As", 0.625, 0.875, 0.2222], ["As", 0.875, 0.625, 0.2222], ["In", 0.0, 0.25, 0.1778], ["In", 0.25, 0.0, 0.1778], ["In", 0.0, 0.75, 0.1778], ["In", 0.25, 0.5, 0.1778], ["In", 0.5, 0.25, 0.1778], ["In", 0.75, 0.0, 0.1778], ["In", 0.5, 0.75, 0.1778], ["In", 0.75, 0.5, 0.1778], ["As", 0.125, 0.125, 0.1333], ["As", 0.375, 0.375, 0.1333], ["As", 0.125, 0.625, 0.1333], ["As", 0.375, 0.875, 0.1333], ["As", 0.625, 0.125, 0.1333], ["As", 0.875, 0.375, 0.1333], ["As", 0.625, 0.625, 0.1333], ["As", 0.875, 0.875, 0.1333], ["In", 0.9945, 0.9966, 0.0848], ["In", 0.2498, 0.2501, 0.0897], ["In", 0.9994, 0.503, 0.0897], ["In", 0.2422, 0.7572, 0.0874], ["In", 0.4957, 0.003, 0.0886], ["In", 0.7441, 0.2547, 0.0901], ["In", 0.5009, 0.5002, 0.0904], ["In", 0.7498, 0.7564, 0.0859], ["As", 0.1266, 0.3776, 0.0464], ["As", 0.3664, 0.1258, 0.0424], ["As", 0.1202, 0.8678, 0.0344], ["As", 0.3706, 0.6193, 0.0472], ["As", 0.6262, 0.3841, 0.0441], ["As", 0.8529, 0.1228, 0.0465], ["As", 0.6242, 0.8919, 0.0409], ["As", 0.892, 0.6346, 0.0429], ["In", 0.9833, 0.2588, 0.0098], ["In", 0.21, 0.0386, 0.9969], ["In", 0.0372, 0.6973, 0.987], ["In", 0.26, 0.4886, 0.001], ["In", 0.494, 0.2612, 0.0034], ["In", 0.7219, 0.0355, 0.9892], ["In", 0.4702, 0.7755, 0.0113], ["In", 0.7818, 0.4875, 0.0048], ["O", 0.096, 0.4295, 0.8309], ["Mg", 0.3915, 0.6415, 0.7824], ["Mg", 0.8702, 0.1295, 0.782], ["O", 0.41, 0.9939, 0.687], ["Mg", 0.3708, 0.372, 0.6633], ["O", 0.5419, 0.3495, 0.5461], ["O", 0.4172, 0.266, 0.9066], ["O", 0.9432, 0.4129, 0.6114], ["O", 0.864, 0.3868, 0.4562], ["Mg", 0.9174, 0.7174, 0.6783], ["Mg", 0.3657, 0.8024, 0.5226], ["O", 0.5297, 0.102, 0.5895], ["O", 0.8578, 0.2804, 0.6729], ["Mg", 0.1547, 0.9318, 0.5359], ["O", 0.8012, 0.4725, 0.5398], ["Mg", 0.337, 0.4018, 0.7737], ["O", 0.0322, 0.5988, 0.6815], ["O", 0.126, 0.0926, 0.5517], ["Mg", 0.5279, 0.0252, 0.8545], ["Mg", 0.6888, 0.8409, 0.5454], ["O", 0.4593, 0.4975, 0.7546], ["O", 0.4704, 0.085, 0.5012], ["Mg", 0.7324, 0.6476, 0.6253], ["O", 0.1767, 0.4165, 0.7563], ["Mg", 0.2852, 0.1502, 0.8166], ["O", 0.0635, 0.8527, 0.8278], ["Mg", 0.198, 0.6658, 0.5633], ["Mg", 0.7848, 0.6078, 0.8236], ["Mg", 0.2865, 0.8647, 0.6021], ["O", 0.739, 0.9994, 0.5391], ["O", 0.1601, 0.173, 0.7792], ["O", 0.79, 0.2311, 0.5639], ["O", 0.9624, 0.7414, 0.9359], ["O", 0.6422, 0.5621, 0.4771], ["O", 0.8412, 0.912, 0.9833], ["Mg", 0.294, 0.7304, 0.9243], ["Mg", 0.4781, 0.9812, 0.5525], ["O", 0.9184, 0.0849, 0.8351], ["O", 0.4204, 0.5496, 0.5002], ["O", 0.1389, 0.6629, 0.7559], ["O", 0.8959, 0.4825, 0.7358], ["O", 0.5325, 0.8053, 0.5338], ["O", 0.5151, 0.6348, 0.8205], ["Mg", 0.5467, 0.6364, 0.5208], ["Mg", 0.858, 0.6211, 0.5498], ["O", 0.9292, 0.281, 0.7715], ["Mg", 0.5812, 0.5087, 0.7921], ["Mg", 0.7413, 0.4246, 0.4905], ["O", 0.4095, 0.3301, 0.4686], ["O", 0.2515, 0.0986, 0.9417], ["O", 0.4477, 0.1271, 0.8209], ["O", 0.6966, 0.8116, 0.603], ["Mg", 0.247, 0.4228, 0.8506], ["O", 0.1722, 0.1342, 0.4748], ["O", 0.5866, 0.8751, 0.6761], ["Mg", 0.1375, 0.0473, 0.7431], ["Mg", 0.0967, 0.1494, 0.927], ["Mg", 0.2849, 0.2613, 0.9382], ["Mg", 0.551, 0.1159, 0.7786], ["Mg", 0.0577, 0.0202, 0.8206], ["Mg", 0.6963, 0.118, 0.5859], ["O", 0.4557, 0.9006, 0.6079], ["Mg", 0.4424, 0.2558, 0.5906], ["Mg", 0.2615, 0.5625, 0.4918], ["O", 0.5556, 0.1588, 0.7229], ["O", 0.5894, 0.8819, 0.8449], ["O", 0.4419, 0.9883, 0.9022], ["Mg", 0.4254, 0.4212, 0.9233], ["O", 0.363, 0.3028, 0.7236], ["Mg", 0.2208, 0.8551, 0.8401], ["Mg", 0.6422, 0.6242, 0.9234], ["Mg", 0.785, 0.7281, 0.7586], ["O", 0.6874, 0.2543, 0.4838], ["Mg", 0.8134, 0.3994, 0.7769], ["Mg", 0.6948, 0.2545, 0.8409], ["O", 0.9717, 0.4879, 0.9064], ["Mg", 0.9005, 0.957, 0.5296], ["Mg", 0.4043, 0.0498, 0.6294], ["O", 0.2028, 0.8406, 0.8996], ["O", 0.5195, 0.9548, 0.7668], ["O", 0.393, 0.7245, 0.729], ["O", 0.2746, 0.7966, 0.661], ["Mg", 0.3961, 0.1559, 0.7009], ["O", 0.0198, 0.6414, 0.5424], ["Mg", 0.1606, 0.5433, 0.7932], ["O", 0.745, 0.3313, 0.8973], ["Mg", 0.462, 0.2721, 0.8483], ["O", 0.6513, 0.7885, 0.9275], ["Mg", 0.7126, 0.2084, 0.7319], ["O", 0.2888, 0.4864, 0.9012], ["Mg", 0.0409, 0.8567, 0.8993], ["O", 0.8098, 0.0908, 0.937], ["O", 0.0889, 0.3315, 0.692], ["O", 0.3915, 0.8556, 0.4666], ["O", 0.7655, 0.5473, 0.9499], ["Mg", 0.4937, 0.1308, 0.9196], ["Mg", 0.2016, 0.2653, 0.728], ["O", 0.0423, 0.3243, 0.5348], ["O", 0.2896, 0.5238, 0.6774], ["Mg", 0.9943, 0.6068, 0.7368], ["O", 0.1629, 0.5905, 0.9646], ["Mg", 0.6087, 0.9384, 0.6262], ["O", 0.5788, 0.5977, 0.5738], ["O", 0.466, 0.6621, 0.6465], ["O", 0.7161, 0.5856, 0.771], ["O", 0.3272, 0.2449, 0.5469], ["Mg", 0.8039, 0.3857, 0.638], ["Mg", 0.1504, 0.4808, 0.6999], ["O", 0.6869, 0.3718, 0.7382], ["Mg", 0.2533, 0.9562, 0.6818], ["Mg", 0.4697, 0.7786, 0.8388], ["O", 0.2302, 0.7218, 0.4976], ["O", 0.1469, 0.8215, 0.5759], ["Mg", 0.4985, 0.7374, 0.5926], ["O", 0.6115, 0.1481, 0.8789], ["Mg", 0.2976, 0.6468, 0.6367], ["Mg", 0.019, 0.2922, 0.6417], ["O", 0.136, 0.3044, 0.9299], ["Mg", 0.1742, 0.2503, 0.565], ["O", 0.0053, 0.9801, 0.7633], ["Mg", 0.076, 0.4822, 0.5279], ["Mg", 0.0708, 0.823, 0.7661], ["Mg", 0.0663, 0.7181, 0.495], ["Mg", 0.3763, 0.8735, 0.759], ["Mg", 0.2338, 0.447, 0.6007], ["O", 0.3907, 0.8074, 0.9626], ["O", 0.0568, 0.1202, 0.9839], ["O", 0.9476, 0.9212, 0.5823], ["O", 0.1616, 0.5852, 0.6105], ["Mg", 0.6513, 0.8817, 0.7904], ["O", 0.034, 0.8849, 0.4978], ["Mg", 0.1249, 0.4646, 0.9217], ["O", 0.7698, 0.7765, 0.8131], ["O", 0.0193, 0.0121, 0.9139], ["O", 0.9245, 0.0903, 0.4955], ["O", 0.5919, 0.1575, 0.9665], ["Mg", 0.8771, 0.9374, 0.7278], ["Mg", 0.4414, 0.8093, 0.6728], ["Mg", 0.391, 0.4198, 0.5414], ["Mg", 0.8632, 0.1188, 0.6661], ["Mg", 0.896, 0.3483, 0.5613], ["Mg", 0.917, 0.7934, 0.8335], ["O", 0.874, 0.3575, 0.9817], ["O", 0.4182, 0.727, 0.8892], ["O", 0.7338, 0.6259, 0.8775], ["O", 0.5796, 0.3757, 0.8318], ["Mg", 0.8926, 0.6271, 0.9002], ["O", 0.3402, 0.8011, 0.8077], ["O", 0.935, 0.7543, 0.7404], ["Mg", 0.9412, 0.021, 0.9634], ["O", 0.939, 0.6374, 0.8433], ["O", 0.7306, 0.8695, 0.7416], ["Mg", 0.0716, 0.0226, 0.6033], ["Mg", 0.2009, 0.1674, 0.6475], ["Mg", 0.9569, 0.4764, 0.8492], ["O", 0.8275, 0.0937, 0.7229], ["Mg", 0.7078, 0.7921, 0.8675], ["Mg", 0.7423, 0.5227, 0.7186], ["Mg", 0.4347, 0.5731, 0.7011], ["Mg", 0.4233, 0.5786, 0.8648], ["O", 0.222, 0.1176, 0.702], ["Mg", 0.669, 0.4568, 0.8717], ["O", 0.894, 0.6679, 0.6088], ["Mg", 0.9442, 0.3355, 0.7173], ["Mg", 0.7787, 0.1485, 0.5149], ["O", 0.2317, 0.4897, 0.5417], ["Mg", 0.0105, 0.5549, 0.6267], ["O", 0.0187, 0.1284, 0.6405], ["Mg", 0.3009, 0.1033, 0.5209], ["O", 0.3688, 0.3677, 0.9761], ["O", 0.321, 0.3087, 0.8231], ["O", 0.6927, 0.4836, 0.6229], ["Mg", 0.0781, 0.3124, 0.7916], ["O", 0.2344, 0.0129, 0.6262], ["O", 0.7042, 0.1681, 0.7914], ["O", 0.3765, 0.2077, 0.6445], ["O", 0.3937, 0.4206, 0.6038], ["Mg", 0.5237, 0.5163, 0.6265], ["O", 0.8701, 0.8697, 0.6721], ["Mg", 0.0467, 0.1797, 0.5114], ["O", 0.8058, 0.444, 0.8307], ["O", 0.2164, 0.0251, 0.8461], ["O", 0.3166, 0.9511, 0.5405], ["O", 0.7872, 0.7396, 0.5148], ["Mg", 0.7203, 0.8147, 0.689], ["O", 0.1695, 0.3057, 0.6162], ["O", 0.3051, 0.5409, 0.8169], ["O", 0.5373, 0.5144, 0.9043], ["O", 0.5096, 0.4432, 0.6768], ["Mg", 0.8761, 0.0273, 0.8844], ["Mg", 0.8498, 0.4097, 0.9287], ["Mg", 0.8101, 0.8214, 0.9396], ["Mg", 0.2792, 0.9899, 0.8992], ["Mg", 0.5594, 0.9905, 0.7128], ["Mg", 0.5275, 0.3613, 0.724], ["O", 0.3437, 0.7195, 0.5758], ["Mg", 0.4975, 0.8426, 0.9191], ["O", 0.7609, 0.6583, 0.6844], ["Mg", 0.2339, 0.7357, 0.7148], ["O", 0.7428, 0.041, 0.6319], ["Mg", 0.8282, 0.9096, 0.6194], ["O", 0.8565, 0.8621, 0.8842], ["Mg", 0.7034, 0.1999, 0.9221], ["O", 0.0972, 0.5534, 0.4751], ["Mg", 0.6556, 0.4519, 0.5679], ["Mg", 0.5241, 0.2438, 0.5027], ["O", 0.2118, 0.8941, 0.7362], ["Mg", 0.0024, 0.7693, 0.5839]]}, "definitions": "The barrier for holes is the channel's valence edge less the insulator's, and that for electrons is the insulator's conduction edge less the channel's. By our own rule, the glass's valence edge passes over one filled level for every 20 anions, which in oxides usually puts it 0.2 to 0.7 eV under the highest, and with nitrogen can put it further. Its conduction edge passes over up to as many empty levels that are spread over fewer than ten atoms.", "run_times": ["r²SCAN and HSE06 on the channel's crystal in our DFT code (8 atoms): 52 s on 16 vCPUs (AMD EPYC).", "melt, quench and vibrations of the glass with PET-MAD, 6 runs (132 atoms): 2,167 to 2,276 s each on 4 vCPUs (AMD EPYC).", "r²SCAN relaxation of the glass in our DFT code, 6 runs (132 atoms): 111 to 925 s each on 16 vCPUs (AMD EPYC, Intel Xeon).", "levels of the glass in our DFT code, once with HSE06 and twice with dielectric-dependent PBE0, 6 runs (132 atoms): 323 to 548 s each on 16 vCPUs (AMD EPYC).", "melt and quench of the insulator on the channel with PET-MAD, 10 runs (296 atoms): 781 to 3,601 s each on 16 vCPUs (AMD EPYC, Intel Xeon).", "r²SCAN relaxation of the stack in our DFT code, 10 runs (296 atoms): 312 to 749 s each on 16 vCPUs (AMD EPYC, Intel Xeon)."]}